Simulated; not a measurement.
{"formula": "IrNb3(PO4)6", "space_group": "R3", "property": "piezoelectric response", "method": {"name": "r²SCAN, from the Berry phases and stresses of strained cells, the Born charges and the vibrations at Γ, at 0 K", "program": "dft", "known_error": "In our tests of r²SCAN on three crystals like wurtzite, d₃₃ was 2 to 20% from the measured one, and a soft crystal's coefficients, or those whose electrons' and atoms' parts largely cancel, can be much further off."}, "notes": ["The coefficients are the independent ones of one domain, in Voigt's notation, with x along a and y in the plane of a and b. e is for a held strain, and d for a free crystal. Both change sign in the inverted crystal.", "The values leave out spin–orbit coupling.", "The remaining notes are on the crystal's structure and ground state.", "In our tests on compounds of Rh, Ir, Pd, Pt or Au with oxygen or a halogen, the gap in r²SCAN was typically 30 to 50% narrower than HSE06's, which may itself be too wide.", "With spin–orbit coupling a gap in r²SCAN is usually too narrow, so it needn't be nearer the real one than the gap without."], "structure": {"cell": {"a": 8.592, "c": 22.291}, "sites": [["Ir", "3a", 0, 0, 0.002], ["Nb", "3a", 0, 0, 0.2171], ["Nb", "3a", 0, 0, 0.4991], ["Nb", "3a", 0, 0, 0.7138], ["P", "9b", 0.0053, 0.2808, 0.105], ["P", "9b", 0.0067, 0.7179, 0.6079], ["O", "9b", 0.0067, 0.8188, 0.5508], ["O", "9b", 0.0041, 0.8153, 0.2664], ["O", "9b", 0.0565, 0.2152, 0.7605], ["O", "9b", 0.0719, 0.2209, 0.0525], ["O", "9b", 0.1471, 0.4786, 0.1167], ["O", "9b", 0.1587, 0.4743, 0.8297], ["O", "9b", 0.1764, 0.7146, 0.3278], ["O", "9b", 0.188, 0.7354, 0.614]], "relaxed_in": "r²SCAN", "starting_structure": "a guess, made by putting other elements into another crystal's structure, and relaxing or resizing it with learned potentials"}, "values": {"largest_longitudinal_e_C_per_m2": 0.23, "largest_longitudinal_d_pC_per_N": 1.8, "largest_shear_d_pC_per_N": 3.5, "size_of_hydrostatic_d_pC_per_N": 1.3, "largest_longitudinal_g_mV_m_per_N": 18.7, "largest_thickness_coupling_k2_percent": 0.3, "largest_shear_thickness_coupling_k2_percent": 0.5, "largest_clamped_film_e31f_C_per_m2": 0.17, "largest_harvesting_figure_GPa": 0.29, "e_C_per_m2": {"e11": 0.0, "e14": 0.07, "e15": 0.13, "e22": 0.11, "e31": 0.15, "e33": 0.01}, "d_pC_per_N": {"d11": 0.1, "d14": 1.1, "d15": 1.9, "d22": 0.9, "d31": 1.6, "d33": -1.8}, "elastic_constants_GPa": {"C11": 126, "C12": 22.8, "C13": 47.3, "C33": 75.5, "C44": 56.4, "C14": -12.6, "C15": 2.5}}, "ground_state": {"method": "r²SCAN", "program": "dft", "energy_above_hull_meV_per_atom": 0, "magnetic_order": "none"}, "notes_on_the_results": {"notes": ["The longitudinal e is largest in size along (x, y, z) = (0.00, 0.88, 0.47), at +0.23 C/m². Of that, −0.01 comes from the electrons with the atoms held, and +0.24 from the atoms' shifts.", "A plate's most nearly longitudinal thickness vibration has a coupling k² of up to 0.3%, with the plate's normal along (x, y, z) = (0.00, 0.89, 0.45). Along it, the static permittivity with the cell held is 11.0, and the stiffness against stretching is 151 GPa. A shear thickness vibration's k² is up to 0.5%, with the normal along (x, y, z) = (0.53, 0.85, 0.06). Its motion is along (x, y, z) = (−0.57, 0.29, 0.77), with an e of 0.17 C/m² in size and a stiffness at zero field of 66.4 GPa. The static permittivity along that normal is 11.0.", "In a film that its substrate holds in the plane, the transverse coefficient e₃₁,f, which is the charge on its faces for a stretch in the plane, is up to 0.17 C/m² in size, with the film's normal along (x, y, z) = (0.44, 0.19, 0.88). With that normal, e₃₁,f is +0.17 C/m² for a stretch along (x, y, z) = (−0.54, 0.84, 0.09), against 0.00 for one across that. Of the +0.17, +0.02 comes from the electrons with the atoms held, and +0.15 from the atoms' shifts, to which the vibration at 1137 cm⁻¹ (69% O and 31% P, by kinetic energy) gives +0.13. The harvesting figure e₃₁,f²/ε is up to 0.29 GPa, with the normal along (x, y, z) = (0.44, 0.19, 0.88), where the film's relative permittivity is 11.0.", "In size, the largest longitudinal d is 1.8 pC/N, along c. The largest voltage coefficient g of a plate with electrodes on its faces, which is d over the free crystal's permittivity, both along its normal, is 18.7 mV m/N, along c. The largest shear coefficient of any cut is 3.5 pC/N in size, with the field along (x, y, z) = (0.00, 0.56, 0.83), and the shear in a plane that contains the field. The hydrostatic coefficient, which is the polarisation that an equal pressure on all sides gives, is 1.3 pC/N in size. For a field along the polar axis, in whichever sense gives the larger result, the least of the three principal strain coefficients is −1.6 pC/N."]}, "run_times": {"this_property": ["r²SCAN DFPT Γ-point phonons, permittivity and Born charges with their ground state (34 atoms, 4×4×4 k-mesh, further k-points of its own for the field's response): 2.9 min on 16 vCPUs (AMD EPYC).", "r²SCAN single point with Berry-phase polarisation, 5 runs (34 atoms, 4×4×4 k-mesh): 13 to 28 s each on 16 vCPUs (AMD EPYC), summing to 1.8 min.", "Together these used 74 vCPU-minutes."]}}